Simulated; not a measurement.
{"formula": "Ni25Si9", "space_group": "P-3", "property": "Bader charges", "method": {"name": "r²SCAN, with Bader's analysis of the density", "program": "our DFT code", "known_error": "In our tests on over 100 crystals, our DFT code's and VASP's mean charges of an element differed by 0.01 e in the median, and by about 0.3 e at most, in perchlorates, where our DFT code's match a calculation with all the electrons."}, "notes": ["Sites are numbered by element in the order of the structure's list, and are given only where an element's atoms differ by 0.05 e or more.", "A Bader charge is not an oxidation state: in a salt it's usually smaller, and in an alloy it also counts how the atoms share the space.", "Our own script averages the atoms' charges, and gives any maximum of the density on a bond between two like atoms of a non-metal or metalloid to those atoms.", "Electrons between the atoms, as in an electride, count as an atom's unless the density has a maximum there."], "structure": {"cell": {"a": 6.621, "c": 9.528}, "sites": [["Ni", "1a", 0, 0, 0], ["Ni", "2c", 0, 0, 0.2553], ["Ni", "2d", "1/3", "2/3", 0.1102], ["Ni", "2d", "1/3", "2/3", 0.7365], ["Ni", "6g", 0.0449, 0.3429, 0.5747], ["Ni", "6g", 0.0657, 0.6863, 0.9328], ["Ni", "6g", 0.0718, 0.4, 0.3119], ["Si", "1b", 0, 0, 0.5], ["Si", "2d", "1/3", "2/3", 0.4752], ["Si", "6g", 0.0078, 0.6711, 0.1775]], "relaxed_in": "r²SCAN", "starting_structure": "a calculated one from the Materials Project"}, "values": {"mean_charges_e": {"Ni": -0.2, "Si": 0.55}, "charges_of_unlike_sites_e": {"Ni1": 0.03, "Ni2": -0.29, "Ni3": -0.33, "Ni4": -0.16, "Ni5": -0.29, "Ni6": -0.18, "Ni7": -0.09, "Si1": 0.71, "Si2": 0.58, "Si3": 0.51}, "mean_basin_volumes_Å3": {"Ni": 10.8, "Si": 10.2}}, "ground_state": {"method": "r²SCAN", "program": "our DFT code", "energy_above_hull_meV_per_atom": 12, "magnetic_order": "none"}, "run_times": {"this_property": ["Our DFT code, r²SCAN single point with Bader charges (34 atoms, 288 k-points): 2.3 min on 16 vCPUs (AMD EPYC)."]}}